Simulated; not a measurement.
{"formula": "AuAlS2", "space_group": "C2", "property": "orbital make-up of the electronic states", "method": {"name": "r²SCAN, with Löwdin's projections of the states", "program": "our DFT code", "known_error": "In our tests on 61 crystals, our DFT code and VASP agreed within 0.05 eV on a centre and 1 point on a share nine times in ten, but another choice of orbitals often changes a share by 10 to 60% of itself, and typically moves a centre by 0.1 eV, or by 0.3 for an early metal's d and 0.7 for a metal's p."}, "notes": ["Our DFT code projects the states on free atoms' orbitals, made orthogonal by Löwdin's method, and our own script averages over energy, so counts and shares are approximate.", "A shell's centre is the mean energy of the middle 80% of its filled states, over all its element's atoms, and its marks are the means around their 10% and 90% points. Its count includes its share of the bonds, so a formally empty shell has one too.", "Energies are from the valence-band top, and states are counted down to −12 eV, or −17 for Al 3p and S 3p. A shell may have gaps between its marks, so its centre is a mean and needn't be a level. Weight in a distant band can pull a mark far out, and the centre too.", "The shares of the highest filled and the lowest empty state are means over any states that are degenerate with them. Those within 0.3 eV can differ, since a flatter band nearby can outweigh that state.", "These states are calculated without spin–orbit coupling, which would split Au 5d.", "The remaining notes are on the crystal's structure and ground state.", "The gap in r²SCAN is typically 20 to 30% too narrow, by our tests.", "With spin–orbit coupling a gap in r²SCAN is usually too narrow, so it needn't be nearer the real one than the gap without."], "caution": "Some of these results are doubtful; see the notes after them.", "values": {"filled_shells": {"Au 5d": {"electrons_per_atom": 9.6, "centre_eV": -3.36, "lower_mark_eV": -5.3, "upper_mark_eV": -1.6}, "Al 3p": {"electrons_per_atom": 1.6, "centre_eV": null, "lower_mark_eV": null, "upper_mark_eV": -2.1}, "S 3p": {"electrons_per_atom": 4.7, "centre_eV": -3.34, "lower_mark_eV": -6.2, "upper_mark_eV": -1.2}}, "shares_within_0.3_eV_of_the_valence_band_top_percent": {"Au 5d": 47, "S 3p": 32, "Al 3p": 2, "the rest": 19}, "shares_within_0.3_eV_of_the_conduction_band_bottom_percent": {"S 3p": 20, "Al 3p": 13, "Au 5d": 7, "the rest": 61}, "shares_of_the_highest_filled_state_percent": {"Au 5d": 45, "S 3p": 34, "Al 3p": 2, "the rest": 19}, "shares_of_the_lowest_empty_state_percent": {"S 3p": 19, "Al 3p": 11, "Au 5d": 7, "the rest": 63}}, "structure": {"cell": {"a": 8.61, "b": 9.415, "c": 6.199, "beta": 134.19}, "sites": [["Au", "4c", 0.2343, 0, 0.2438], ["Al", "2a", 0, 0.4849, 0], ["Al", "2b", 0, 0.2445, 0.5], ["S", "4c", 0.2, 0.3414, 0.9742], ["S", "4c", 0.2231, 0.6319, 0.4034]], "relaxed_in": "r²SCAN", "starting_structure": "a calculated one from the Alexandria database"}, "ground_state": {"method": "r²SCAN", "program": "our DFT code", "energy_above_hull_meV_per_atom": 76, "magnetic_order": "none"}, "notes_on_the_results": {"notes": ["Part of Al 3p lies far down, among the s bands, which pull its lower mark down to −13.6 eV, and can pull its centre too, which comes out at −6.92 eV, so neither is given as a value.", "The rest of the states lies in shells that aren't named, such as most elements' outer s, or in no orbital, as between the atoms. At the conduction-band bottom it is so large that the named shells are a poor description. Most metals' empty p shells aren't projected on, so their neighbours' counts and shares take in part of that weight.", "The remaining notes are on the crystal's structure and ground state.", "The crystal lies 76 meV per atom above another structure of this formula, one from OQMD in space group R-3m."]}, "run_times": {"this_property": ["Our DFT code, r²SCAN single point with density of states (8 atoms, 6×6×6 k-mesh, 12×12×12 k-mesh for the density of states): 20 s on 16 vCPUs (AMD EPYC)."]}}